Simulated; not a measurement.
{"formula": "Sr2In3Sn3", "space_group": "Pmmm", "property": "plasma frequency and Fermi velocity", "method": {"name": "r²SCAN", "program": "The DFT code and BoltzTraP2 26.3.1", "known_error": "In our tests on 28 metals, its plasma frequencies missed the measured ones by 13% in the median and were mostly too high, most of all in the magnets Fe and FeSn, at 1.7 and 2.6 times the measured."}, "notes": ["BoltzTraP2 interpolated the bands from 15600 irreducible k-points. The sums over the Fermi surface are at 300 K, without spin–orbit coupling. The plasma frequency is Drude's, unscreened. All electrons are taken to have one mean free path λ, which isn't calculated. Correlations that make electrons heavier are left out.", "The remaining notes are on the crystal's structure and ground state.", "r²SCAN puts grey tin, the reference for Sn, about 0.1 eV per atom too far below white tin, the metal (against the real difference in Mehl et al., arXiv:2010.07168). So a metal's formation energy can be about 0.1 eV too high for each Sn atom, as our fit to measured intermetallics also finds, with a wide scatter. That changes its energy above the hull only where elemental Sn is a competing phase."], "structure": {"cell": {"a": 4.815, "b": 4.944, "c": 9.506}, "sites": [["Sr", "2q", 0, 0, 0.2516], ["In", "1e", 0, 0.5, 0], ["In", "2t", 0.5, 0.5, 0.2473], ["Sn", "1b", 0.5, 0, 0], ["Sn", "1d", 0.5, 0, 0.5], ["Sn", "1g", 0, 0.5, 0.5]], "relaxed_in": "r²SCAN", "starting_structure": "a calculated one, made by putting other elements into a structure from the Materials Project or the Crystallography Open Database and relaxing it with the learned potential PET-OMat"}, "values": {"plasma_frequency_eV": 6.27, "rms_fermi_velocity_1e5_m_per_s": 9.38, "resistivity_times_mean_free_path_1e-16_ohm_m2": 12.7, "lowest_plasma_frequency_eV": 5.89, "highest_plasma_frequency_eV": 6.59, "resistivity_times_mean_free_path_along_best_axis_1e-16_ohm_m2": 11.5, "resistivity_times_mean_free_path_along_worst_axis_1e-16_ohm_m2": 13.8}, "ground_state": {"method": "r²SCAN", "program": "dft", "energy_above_hull_meV_per_atom": 92, "magnetic_order": "none"}, "notes_on_the_results": {"notes": ["The plasma frequency is 6.59 eV along b, 6.30 along a and 5.89 along c, with a root mean square of 6.27. On their own k-mesh, these sums have 0.48 states per eV and atom at the Fermi level.", "The resistivity times λ is 11.5 × 10⁻¹⁶ Ω m² along b, 13.0 along a and 13.8 along c, with a harmonic mean of 12.7."]}, "run_times": {"this_property": ["r²SCAN single point with band energies (8 atoms, 196 k-points, bands at 69 k-points): 28 s on 4 vCPUs (AMD EPYC).", "r²SCAN single point with band energies, 19 runs (8 atoms, 196 k-points): from 7 s (bands at 165 k-points) to 54 s (bands at 2,600 k-points) on 16 vCPUs, summing to 9.9 min.", "BoltzTraP2, band interpolation and Boltzmann transport, 5 runs (8 atoms, 5 bands): from 11 s (69 irreducible k-points) to 79 s (2,800 irreducible k-points) on 4 vCPUs (AMD EPYC), summing to 2.2 min.", "BoltzTraP2, band interpolation and Boltzmann transport, 2 runs (8 atoms, 5 bands): 3.3 min (7,410 irreducible k-points) and 18 min (15,600 irreducible k-points) on 32 vCPUs.", "Together these used 14 vCPU-hours."]}}